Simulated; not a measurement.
{"formula": "C6H12MnN8O2", "space_group": "C2/c", "property": "band gap and magnetic moments under pressure", "method": {"name": "r²SCAN+rVV10, from cells of slightly less and more volume with the shape and atoms relaxed, at 0 K", "program": "dft", "known_error": "In our tests of r²SCAN on nine mostly stiff crystals without moments, the gap's dE/d ln V was on average 1.0 eV from the measured one and its dE/dP 7 meV per GPa, though a soft crystal's error per GPa can be many times that, and those tests say nothing of a magnet's slopes."}, "notes": ["Its molecules, chains or layers are only weakly bound to one another, so the modulus, and any slope per GPa, is rough.", "The remaining notes are on the crystal's structure and ground state.", "r²SCAN makes azides too stable beside N₂. So an azide can seem stable though the real one would release energy by giving off N₂.", "Without a U, the gap in r²SCAN+rVV10 of a compound with moments on an open d shell can be several times too narrow.", "r²SCAN+rVV10 can choose the wrong magnetic order, or give one to a crystal that really has none."], "structure": {"cell": {"a": 20.08, "b": 7.635, "c": 7.156, "beta": 92.66}, "sites": [["Mn", "4c", 0.25, 0.25, 0], ["C", "8f", 0.0315, 0.1973, 0.7932], ["C", "8f", 0.0325, 0.1036, 0.2922], ["C", "8f", 0.0693, 0.2695, 0.3323], ["O", "8f", 0.1757, 0.064, 0.0626], ["N", "8f", 0.0629, 0.0472, 0.835], ["N", "8f", 0.1824, 0.4668, 0.0641], ["N", "8f", 0.1964, 0.4001, 0.6365], ["N", "8f", 0.2093, 0.265, 0.7097], ["H", "8f", 0.0387, 0.364, 0.4045], ["H", "8f", 0.0582, 0.3175, 0.8293], ["H", "8f", 0.0846, 0.3307, 0.2026], ["H", "8f", 0.1147, 0.2439, 0.4165], ["H", "8f", 0.1368, 0.0513, 0.9727], ["H", "8f", 0.1875, 0.0532, 0.6102]], "relaxed_in": "r²SCAN+rVV10", "starting_structure": "a measured one from the Crystallography Open Database"}, "values": {"gap_slope_with_pressure_meV_per_GPa": -209, "gap_slope_with_log_volume_eV": 3.85, "least_direct_gap_slope_with_log_volume_eV": 3.85, "log_moment_slope_with_log_volume": -0.01, "hydrostatic_bulk_modulus_GPa": 18.5}, "ground_state": {"method": "r²SCAN+rVV10", "program": "dft", "energy_above_hull_meV_per_atom": 247, "band_gap_eV": 1.2, "magnetic_order": "antiferromagnetic"}, "notes_on_the_results": {"notes": ["With 2% less and more volume (steps of 0.02 in ln V), and the shape and atoms relaxed, in the same magnetic order, the pressure changes by +0.40 and −0.34 GPa, which is a bulk modulus of 18.5 GPa. Each 1% of volume changes a by 0.34%, b by 0.21% and c by 0.47%, and the angles too.", "The r²SCAN+rVV10 gap changes by −78 meV when squeezed and by +76 meV when stretched, so dE/d ln V is 3.85 eV and dE/dP is −208.9 meV per GPa.", "The gap stays direct, so the least direct gap has nearly the same slope.", "The integral of the spin density's size, which is 0.17 μB per atom, changes by +0.01% when squeezed and by −0.02% when stretched, so d ln m/d ln V is −0.01.", "The remaining notes are on the crystal's structure and ground state.", "Its volume ends 7% smaller than in the measured structure from which it began. The calculation leaves out thermal and zero-point expansion."]}, "run_times": {"this_property": ["r²SCAN+rVV10 relaxation in a fixed cell, 7 runs (58 atoms, 72 k-points, spin-polarised): from 79 s (1 step) to 2.7 min (6 steps) on 16 vCPUs, summing to 12 min.", "r²SCAN+rVV10 single point with band energies, 3 runs (58 atoms, 72 k-points, spin-polarised): from 31 s (bands at 40 k-points) to 39 s (bands at 41 k-points) on 16 vCPUs (AMD EPYC), summing to 1.7 min.", "Together these used 3.7 vCPU-hours."]}}